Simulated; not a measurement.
{"formula": "SnS2", "space_group": "P-3m1", "property": "point defect", "of": {"defect": "Ga on Sn's site"}, "method": {"name": "HSE06 supercell at one k-point, with the atoms held where r²SCAN+rVV10 left them after a search in PBEsol, and corrected for its size", "program": "VASP 6.6.1, with our DFT code for the band gap and the permittivities, and pydefect 0.10.1 for the correction", "known_error": "Only two deep acceptors' levels were checked, which were 0.06 and 0.13 eV deeper than measured; it binds localised holes less deeply than our study in r²SCAN, by up to 2 eV in the widest gaps."}, "notes": ["Charges from +1 to −1 were calculated, in a supercell of 54 atoms whose images lie 11.0 Å apart. There, at one mean-value k-point, away from Γ, VASP relaxed eight defect structures with PBEsol, and then, with r²SCAN+rVV10, the best at each charge that the defect held. A relaxation stops, often at its first step in the second functional, once it is predicted to gain under 4 meV more in the first or 8 meV in the second, and that gain is counted. One that runs out of steps may have up to 50 meV left. The size correction (after Kumagai and Oba) uses a static permittivity of 5.6 to 17.0 by axis.", "VASP then ran HSE06 on four of the defect's structures and on the perfect cell, with the atoms held. Those are the states that were stable in r²SCAN or might become so, and the hybrid hasn't tested any other charge. The valence-band top is the perfect cell's highest level, moved by r²SCAN's step from its k-point to the true top, and the gap of 2.3 eV is HSE06's by our DFT code. These values leave out spin–orbit coupling, which hardly changes the ground state's gap.", "This Ga has no valence electron left to give once the defect's charge is −1, so at +1 the further holes are on the host's atoms, some of which may have formed a new bond. Only the nearest neighbours are listed, so longer bonds may be left out.", "The remaining notes are on the crystal's structure and ground state.", "The gap in r²SCAN+rVV10 is typically 20 to 30% too narrow, by our tests."], "structure": {"cell": {"a": 3.661, "c": 5.965}, "sites": [["Sn", "1a", 0, 0, 0], ["S", "2d", "1/3", "2/3", 0.2455]], "relaxed_in": "r²SCAN+rVV10", "starting_structure": "a measured one from the Crystallography Open Database"}, "values": {"host_band_gap_eV": 2.32, "stable_charges": [1, -1], "further_charges_may_be_stable": true, "transition_levels": [{"charges": "+1/-1", "above_valence_band_eV": 0.67, "below_conduction_band_eV": 1.65}]}, "ground_state": {"method": "r²SCAN+rVV10", "program": "our DFT code", "energy_above_hull_meV_per_atom": 0, "magnetic_order": "none"}, "notes_on_the_results": {"notes": ["As the Fermi level rises through the gap, the defect's charge goes from +1 to −1. (+1/−1) lies 0.67 eV above the valence-band top and 1.65 eV below the conduction-band bottom. It takes more than one electron at once, but there the charge 0 lies 0.07 eV higher, so near that a negative U isn't shown.", "Counting from the valence-band top, the study from r²SCAN+rVV10's energies, in the same gap, has (+1/0) unsettled at 0.34 eV; (0/−1) at 0.79 eV. That study's energy at a charge of 0 isn't plain r²SCAN's, whose self-interaction tends to spread a carrier. The trapped hole's energy is taken from its orbital, as calculated in the same structure without that carrier.", "At a charge of −1, it has 6 S at 2.49 to 2.52 Å, where Sn had 6 S at 2.57 Å. At a charge of +1, it has 6 S at 2.30 to 2.54 Å, where Sn had 6 S at 2.57 Å, and lies 0.5 Å off the site, and 2 S atoms have moved 0.7 Å towards the defect's site.", "With self-interaction taken out, the study in r²SCAN traps a hole 0.79 eV from the valence-band top, at a charge of 0. Methods can differ by half an eV or more on such a carrier, even on one structure."]}, "run_times": {"this_property": ["Our DFT code, r²SCAN single point, 2 runs (3 atoms): 3 s (196 k-points) and 4 s (700 k-points) on 4 vCPUs.", "Our DFT code, r²SCAN single point with band energies, 4 runs (3 atoms): from 3 s (196 k-points, bands at 32 k-points) to 7 s (288 k-points, bands at 4 k-points) on 4 vCPUs, summing to 18 s.", "Our DFT code, HSE06 single point with band energies (3 atoms, 196 k-points, bands at 3 k-points): 13 s on 16 vCPUs (AMD EPYC).", "Our DFT code, r²SCAN DFPT Γ-point phonons, permittivity and Born charges with their ground state (3 atoms, 243 k-points, further k-points of its own for the field's response): 20 s on 4 vCPUs (AMD EPYC).", "pydefect, finite-size charge corrections, 16 runs: 2 to 4 s each on 4 vCPUs, summing to 43 s.", "Its runs, timed or not, include those on the perfect crystal, and the semilocal search for the defect's structures."]}}